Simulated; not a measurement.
{"series": "Core levels after a step on hydroxylated wurtzite ZnO(0001), with 5.6 bridging OH per nm²: first MEt₃ binds at O–H and loses Et as C₂H₆; and in this step H₂O replaces the grafted group's Et with OH, releasing C₂H₆", "what_changes": "the central atom M", "about": "These values are gathered from the members' own records, and the series may have further members that aren't given here. A pair of members is compared in the methods that have both. The methods disagree on it if two put it in opposite orders, each by more than any stated margin, and it's otherwise too close to tell if one is within that margin. Signs are counted likewise. A percentage is null where the mean size is within the margin. Agreement between methods doesn't show that they're right.", "quantities": [{"quantity": "O 1s binding energy from the clean face's vacuum level, in eV", "methods_and_checks": ["Plane-wave PAW DFT in VASP 6.6.1, as the difference of total energies with and without a core hole, corrected on a surface for the hole's periodic images. Each functional takes the same structure, which r²SCAN+rVV10 in our DFT code relaxed, mostly from a learned potential's proposal. Each element's binding energies are tied to one measured line, so the functionals' agreement on their size shows little, and it's their changes between members that test them. The runs have a frozen core, and on our test molecules r²SCAN's 2p shifts of Al, Si, P and S were on average 6 to 7% larger than all-electron PySCF's, by up to 0.6 eV, and some metals' were off by as large a share or more. A small shift whose initial- and final-state parts nearly cancel can be off by a larger one. A member with unlike atoms of an element gives the sort that its note names. Unless the quantity names an element, that atom can be of another element from one member to the next, as the one that binds comes first. Outside metals each face has its own zero, its vacuum level, so a change of binding energy between faces includes that of their potentials, and spectra wouldn't show it as it stands. Members can differ in their site and coverage, and their own records have the known errors."], "members": [{"member": "Ga", "note": "1s of O in C2H6GaO, bonded to H and Ga, and to Zn of the surface; its own record has a doubt; its sort is unchecked against measurements", "r²SCAN": 534.99, "HSE06": 534.94, "PBEsol": 535.0}, {"member": "In", "note": "1s of O in C2H6InO, bonded to H and In, and to Zn of the surface; its own record has a doubt; its sort is unchecked against measurements", "r²SCAN": 534.65, "HSE06": 534.61, "PBEsol": 534.65}], "agreement": {"margin": 0.1, "all methods": {"on_each_member's_sign": {"agree": 2, "disagree": 0}, "on_each_pair's_order": {"agree": 1, "disagree": 0}}, "HSE06 against r²SCAN": {"on_each_member's_sign": {"agree": 2, "disagree": 0}, "on_each_pair's_order": {"agree": 1, "disagree": 0}, "mean_difference": -0.045, "mean_absolute_difference_as_percent_of_the_mean_size": 0.0, "mean_absolute_difference_in_changes_between_members_as_percent_of_their_mean_size": 2.9}, "PBEsol against r²SCAN": {"on_each_member's_sign": {"agree": 2, "disagree": 0}, "on_each_pair's_order": {"agree": 1, "disagree": 0}, "mean_difference": 0.005, "mean_absolute_difference_as_percent_of_the_mean_size": 0.0, "mean_absolute_difference_in_changes_between_members_as_percent_of_their_mean_size": 2.9}}}, {"quantity": "C 1s binding energy from the clean face's vacuum level, in eV", "methods_and_checks": ["Plane-wave PAW DFT in VASP 6.6.1, as the difference of total energies with and without a core hole, corrected on a surface for the hole's periodic images. Each functional takes the same structure, which r²SCAN+rVV10 in our DFT code relaxed, mostly from a learned potential's proposal. Each element's binding energies are tied to one measured line, so the functionals' agreement on their size shows little, and it's their changes between members that test them. The runs have a frozen core, and on our test molecules r²SCAN's 2p shifts of Al, Si, P and S were on average 6 to 7% larger than all-electron PySCF's, by up to 0.6 eV, and some metals' were off by as large a share or more. A small shift whose initial- and final-state parts nearly cancel can be off by a larger one. A member with unlike atoms of an element gives the sort that its note names. Unless the quantity names an element, that atom can be of another element from one member to the next, as the one that binds comes first. Outside metals each face has its own zero, its vacuum level, so a change of binding energy between faces includes that of their potentials, and spectra wouldn't show it as it stands. Members can differ in their site and coverage, and their own records have the known errors."], "members": [{"member": "Ga", "note": "1s of C in C2H6GaO, bonded to 2 H, C and Ga; its own record has a doubt; its sort is unchecked against measurements", "r²SCAN": 287.56, "HSE06": 287.6, "PBEsol": 287.69}, {"member": "In", "note": "1s of C in C2H6InO, bonded to 2 H, C and In; its own record has a doubt; its sort is unchecked against measurements", "r²SCAN": 287.73, "HSE06": 287.83, "PBEsol": 287.86}], "agreement": {"margin": 0.1, "all methods": {"on_each_member's_sign": {"agree": 2, "disagree": 0}, "on_each_pair's_order": {"agree": 1, "disagree": 0}}, "HSE06 against r²SCAN": {"on_each_member's_sign": {"agree": 2, "disagree": 0}, "on_each_pair's_order": {"agree": 1, "disagree": 0}, "mean_difference": 0.07, "mean_absolute_difference_as_percent_of_the_mean_size": 0.0, "mean_absolute_difference_in_changes_between_members_as_percent_of_their_mean_size": 35.3}, "PBEsol against r²SCAN": {"on_each_member's_sign": {"agree": 2, "disagree": 0}, "on_each_pair's_order": {"agree": 1, "disagree": 0}, "mean_difference": 0.13, "mean_absolute_difference_as_percent_of_the_mean_size": 0.0, "mean_absolute_difference_in_changes_between_members_as_percent_of_their_mean_size": 0.0}}}, {"quantity": "shift from the substrate's own line, of a surface atom that the species has changed, in eV", "methods_and_checks": ["Plane-wave PAW DFT in VASP 6.6.1, as the difference of total energies with and without a core hole, corrected on a surface for the hole's periodic images. Each functional takes the same structure, which r²SCAN+rVV10 in our DFT code relaxed, mostly from a learned potential's proposal. Each element's binding energies are tied to one measured line, so the functionals' agreement on their size shows little, and it's their changes between members that test them. The runs have a frozen core, and on our test molecules r²SCAN's 2p shifts of Al, Si, P and S were on average 6 to 7% larger than all-electron PySCF's, by up to 0.6 eV, and some metals' were off by as large a share or more. A small shift whose initial- and final-state parts nearly cancel can be off by a larger one. A member with unlike atoms of an element gives the sort that its note names. Unless the quantity names an element, that atom can be of another element from one member to the next, as the one that binds comes first. Outside metals each face has its own zero, its vacuum level, so a change of binding energy between faces includes that of their potentials, and spectra wouldn't show it as it stands. Members can differ in their site and coverage, and their own records have the known errors."], "members": [{"member": "Ga", "note": "1s of surface O bonded to 2 Zn, and to Ga of the species; its own record has a doubt; its sort is unchecked against measurements. Its polar slab has a field that, by a PBEsol test of one ending, lowers the top's lines against the substrate's own by roughly 0.2 eV, which can be most of a shift.", "r²SCAN": -0.72, "HSE06": -0.66, "PBEsol": -0.74}, {"member": "In", "note": "1s of surface O bonded to 2 Zn, and to In of the species; its own record has a doubt; its sort is unchecked against measurements. Its polar slab has a field that, by a PBEsol test of one ending, lowers the top's lines against the substrate's own by roughly 0.2 eV, which can be most of a shift.", "r²SCAN": -0.87, "HSE06": -0.8, "PBEsol": -0.88}], "agreement": {"margin": 0.1, "all methods": {"on_each_member's_sign": {"agree": 2, "disagree": 0}, "on_each_pair's_order": {"agree": 1, "disagree": 0}}, "HSE06 against r²SCAN": {"on_each_member's_sign": {"agree": 2, "disagree": 0}, "on_each_pair's_order": {"agree": 1, "disagree": 0}, "mean_difference": 0.065, "mean_absolute_difference_as_percent_of_the_mean_size": 8.2, "mean_absolute_difference_in_changes_between_members_as_percent_of_their_mean_size": 6.7}, "PBEsol against r²SCAN": {"on_each_member's_sign": {"agree": 2, "disagree": 0}, "on_each_pair's_order": {"agree": 1, "disagree": 0}, "mean_difference": -0.015, "mean_absolute_difference_as_percent_of_the_mean_size": 1.9, "mean_absolute_difference_in_changes_between_members_as_percent_of_their_mean_size": 6.7}}}]}